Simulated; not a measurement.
{"formula": "BaTi4O9", "space_group": "Pmmn", "property": "the electronic and static permittivities, Born charges and optical vibrations at Γ", "method": {"name": "the dielectric response, starting from the crystal as relaxed in revPBE", "program": "our DFT code", "run_in": "revPBE", "as_run": ["Our DFT code calculated the response to a field and the vibrations at Γ by perturbation theory in revPBE, for the relaxed crystal."], "by_quantity": ["birefringence: revPBE, of the electrons alone, at long wavelengths; in size", "refractive index: revPBE, of the electrons alone, at long wavelengths"], "in_general": "Perturbation theory gives the electronic permittivity and, except in most magnets, the Born charges. Where it can't take the ground state's functional, another stands in. Harmonic vibrations give the ions' part. Against measurements, r²SCAN's electronic permittivity was typically 5% off (HSE06's 2%), at worst 31% high or 66% low, and the top frequency 3%. Across 120 crystals, r²SCAN's static permittivity was typically 4% off below 20, and 21% above. Our DFT code gives the electrons' response and force constants. A repeat uses VASP. Our own scripts take slopes where runs give only forces or Berry phases, impose symmetry and sum rules, find the modes, and apply Gonze and Lee's formulas."}, "notes": ["Our DFT code calculated the response to a field and the vibrations at Γ by perturbation theory in revPBE, for the relaxed crystal."], "values": {"electronic_permittivity": 5.6, "static_permittivity": 86.1, "refractive_index": 2.367, "birefringence": 0.06, "lowest_optical_vibration_at_Γ_in_cm⁻¹": 33, "highest_vibration_at_Γ_without_the_longitudinal_shift_in_cm⁻¹": 833, "highest_vibration_at_Γ_with_the_longitudinal_shift_in_cm⁻¹": 892}, "structure": {"origin_choice": 2, "cell": {"a": 3.827, "b": 14.775, "c": 6.456}, "sites": [["Ba", "2a", 0.25, 0.25, 0.2212], ["Ti", "4e", 0.25, 0.5389, 0.6972], ["Ti", "4e", 0.25, 0.628, 0.2486], ["O", "2b", 0.25, 0.75, 0.1685], ["O", "4e", 0.25, 0.0111, 0.3446], ["O", "4e", 0.25, 0.0983, 0.7607], ["O", "4e", 0.25, 0.5982, 0.934], ["O", "4e", 0.25, 0.6503, 0.5402]], "relaxed_in": "revPBE", "starting_structure": "a calculated one from the Materials Project"}, "notes_on_the_results": {"notes": ["Electronic permittivity ε∞, with the ions held: 5.74 along a, 5.46 along b and 5.62 along c, with a mean of 5.60. Well below the gap and above the vibrations, the mean gives a refractive index of 2.367, and the birefringence is 0.060.", "Born charges in e, as means over directions, with their range over an element's sites: Ba +2.96, Ti +4.99 to +6.42, O −3.24 to −2.67.", "Static permittivity, with the ions free and the cell held: 131 along a, 54.1 along b and 73.3 along c, with a mean of 86.1. Of the 80.5 that the ions add to the mean, 21.8 comes from the vibration at 87 cm⁻¹ (kinetic energy 75% Ti and 25% O), 13.7 from that at 45 cm⁻¹ (68% Ba, 19% O and 13% Ti) and 11.3 from that at 43 cm⁻¹ (70% Ba, 17% O and 13% Ti). The polar vibrations' mean frequency, weighted by what each adds and taken over inverse squares, is 65 cm⁻¹.", "Optical vibrations at Γ, without the longitudinal shift, run from 33 to 833 cm⁻¹, and number 81. The lowest one's kinetic energy is 94% Ba, and the highest one's 88% O and 12% Ti. With the field that a long polar wave brings, the highest frequency in any direction is 892 cm⁻¹, and that vibration's kinetic energy is 79% O and 21% Ti."]}, "run_times": {"this_calculation": ["Our DFT code, revPBE DFPT Γ-point phonons, permittivity and Born charges with their ground state (28 atoms, 48 k-points, further k-points of its own for the field's response): 57 s on 16 vCPUs (AMD EPYC).", "Our DFT code, revPBE DFPT Γ-point phonons with their ground state (28 atoms, 160 k-points): 3.8 min on 16 vCPUs (Intel Xeon).", "Together these used 76 vCPU-minutes."]}}